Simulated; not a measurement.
{"formula": "BaAlSi2", "space_group": "Pnma", "property": "electric field gradients and quadrupole couplings", "method": {"name": "r²SCAN", "program": "dft", "known_error": "In our tests on 74 crystals, 83 quadrupole couplings of various elements lay typically 10% from the measured ones, and within 25% four times in five, though small ones can be far off."}, "notes": ["The gradients are for atoms at rest. Vzz is the tensor's principal value of largest size. A coupling is the size of eQVzz/h, for the isotope's tabulated quadrupole moment Q (Stone, IAEA, INDC(NDS)-0833, 2021). A site's number counts its element's sites in the structure's order."], "caution": "The crystal's structure or ground state is in some doubt; see the notes after the results.", "structure": {"cell": {"a": 15.386, "b": 4.164, "c": 11.935}, "sites": [["Ba", "4c", 0.0785, 0.25, 0.2474], ["Ba", "4c", 0.2913, 0.25, 0.0316], ["Al", "4c", 0.0482, 0.25, 0.933], ["Al", "4c", 0.3375, 0.25, 0.3206], ["Si", "4c", 0.0353, 0.25, 0.529], ["Si", "4c", 0.0905, 0.25, 0.7199], ["Si", "4c", 0.2444, 0.25, 0.7564], ["Si", "4c", 0.3871, 0.25, 0.5177]], "relaxed_in": "r²SCAN", "starting_structure": "a calculated one from the Alexandria database"}, "values": {"sites": {"Ba1": {"Vzz_1e21_V_per_m2": -3.67, "asymmetry": 0.23, "isotope": "137Ba", "quadrupole_coupling_size_MHz": 21.0, "highest_NQR_line_MHz": 10.6}, "Ba2": {"Vzz_1e21_V_per_m2": -2.83, "asymmetry": 0.18, "isotope": "137Ba", "quadrupole_coupling_size_MHz": 16.2, "highest_NQR_line_MHz": 8.13}, "Al1": {"Vzz_1e21_V_per_m2": 1.06, "asymmetry": 0.39, "Vzz_axis": "towards a neighbouring Si", "isotope": "27Al", "quadrupole_coupling_size_MHz": 3.75, "highest_NQR_line_MHz": 1.09}, "Al2": {"Vzz_1e21_V_per_m2": 0.61, "asymmetry": 0.21, "Vzz_axis": "at 61° to its shortest bond (to Si)", "isotope": "27Al", "quadrupole_coupling_size_MHz": 2.16, "highest_NQR_line_MHz": 0.642}, "Si1": {"Vzz_1e21_V_per_m2": -3.33, "asymmetry": 0.06}, "Si2": {"Vzz_1e21_V_per_m2": 1.03, "asymmetry": 0.22}, "Si3": {"Vzz_1e21_V_per_m2": -2.06, "asymmetry": 0.37}, "Si4": {"Vzz_1e21_V_per_m2": 0.78, "asymmetry": 0.73}}}, "ground_state": {"method": "r²SCAN", "program": "dft", "energy_above_hull_meV_per_atom": 59, "magnetic_order": "none"}, "notes_on_the_results": {"notes": ["By Löwdin's projections, Al1's p orbital along the axis of Vzz holds 0.60 electrons, and the two across it 0.65 each on average; Al2's p orbital along the axis of Vzz holds 0.69 electrons, and the two across it 0.65 each on average. These counts move charge from anions to cations, so they compare only between sites with like neighbours, and to about 0.03 electron. In our tests an imbalance of under 0.2 electron followed the gradient poorly.", "At Ba1, Ba2, Si1, Si2, Si3 and Si4, a coarser mesh of k-points may change the gradient by up to a quarter, or by 0.04 × 10²¹ V/m² where it is small.", "The remaining notes are on the crystal's structure and ground state.", "The ground state's bands, in r²SCAN, touch or overlap only slightly, and that functional can close a real gap."]}, "run_times": {"this_property": ["r²SCAN single point with electric field gradients, 2 runs (32 atoms): 8 s (84 k-points) and 28 s (162 k-points) on 16 vCPUs (AMD EPYC).", "r²SCAN single point (32 atoms, 144 k-points): 23 s on 16 vCPUs (AMD EPYC).", "Together these used 16 vCPU-minutes."]}}